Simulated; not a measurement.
{"formula": "Tl2MnBr4", "space_group": "P2_1/m", "property": "effective masses", "method": {"name": "r²SCAN+U+rVV10 without spin–orbit coupling or phonons, as the bare bands' conductivity masses, averaged over each edge's carriers at 300 K", "program": "The DFT code and BoltzTraP2 26.3.1", "known_error": "We have no test on magnets, whose masses depend strongly on the functional and the U."}, "notes": ["A carrier's mass is the harmonic mean over directions.", "The distance to the next band is the least at one k-point, among the states within 0.1 eV of the edge.", "Spin–orbit coupling on its heavy atoms can change the masses markedly.", "The moments are held in their order, which a real crystal may have lost at 300 K. Another order, even of nearly the same energy, can halve or double a heavy mass.", "These masses can depend strongly on the U, and with the same U two codes differed by a quarter in one of our tests. Real carriers in such a crystal may hop as small polarons, which are left out.", "Coordinates of k are in the reciprocal axes of the conventional cell.", "The remaining notes are on the crystal's structure and ground state.", "In our tests on five chlorides and bromides, the gap in r²SCAN with a U was up to 1.5 eV too narrow.", "With spin–orbit coupling a gap in r²SCAN+U+rVV10 is usually too narrow, so it needn't be nearer the real one than the gap without.", "r²SCAN+U+rVV10 can choose the wrong magnetic order, or give one to a crystal that really has none."], "caution": "Some of these results are doubtful; see the notes after them.", "values": {"electron_mass_mₑ": 0.58, "electron_masses_by_direction_mₑ": {"at 4° from c": 0.47, "along b": 0.56, "at 4° from the normal to the bc plane": 0.82}, "electron_density_of_states_mass_mₑ": 0.92, "effective_density_of_conduction_states_at_300_K_per_cm3": 2.2e+19, "conduction_bottom_at": "near k = (0.5, 0.3, 0)", "distance_to_the_next_conduction_band_of_its_spin_eV": 0.11, "hole_mass_mₑ": 2.2, "hole_masses_by_direction_mₑ": {"along b": 1.1, "at 18° from the normal to the ab plane": 2.6, "at 18° from a": 14}, "hole_density_of_states_mass_mₑ": 5.9, "effective_density_of_valence_states_at_300_K_per_cm3": 3.6e+20, "valence_top_at": "Γ", "distance_to_the_next_valence_band_of_its_spin_eV": 0.0}, "structure": {"cell": {"a": 7.15, "b": 7.352, "c": 9.288, "beta": 109.24}, "sites": [["Tl", "2e", 0.2055, 0.25, 0.0438], ["Tl", "2e", 0.272, 0.25, 0.575], ["Mn", "2e", 0.7845, 0.25, 0.2081], ["Br", "2e", 0.5687, 0.25, 0.3696], ["Br", "2e", 0.6047, 0.25, 0.9272], ["Br", "4f", -0.0247, 0.0092, 0.7237]], "relaxed_in": "r²SCAN+U+rVV10 (U = 1.7 eV on Mn)", "starting_structure": "a calculated one from the Alexandria database"}, "ground_state": {"method": "r²SCAN+U+rVV10", "program": "dft", "energy_above_hull_meV_per_atom": 49, "magnetic_order": "antiferromagnetic"}, "notes_on_the_results": {"notes": ["HSE06 puts the valence top at zone-boundary point k = (0.5, 0, 0), so the holes' masses may differ from these."]}, "run_times": {"this_property": ["r²SCAN+U+rVV10 single point with band energies, 7 runs (14 atoms, 90 k-points, spin-polarised): from 10 s (bands at 1 k-point) to 2.4 min (bands at 277 k-points) on 16 vCPUs, summing to 8.4 min.", "BoltzTraP2, band interpolation and Boltzmann transport (14 atoms, 16 bands, 653 irreducible k-points): 26 s on 4 vCPUs (AMD EPYC).", "Together these used 2.3 vCPU-hours."]}}